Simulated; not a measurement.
{"material": "LaPt2Ge2", "space_group": "P4/nmm (129)", "method": "Plane-wave PAW DFT in our DFT code, on a perfect, fully ordered crystal, which may really be disordered, or stable only at another pressure or temperature. The main method, r²SCAN, relaxed it at 0 K within its space group, and searched its primitive cell for a lower electronic or magnetic state. Its Fermi surface is in r²SCAN, PBEsol, LAK (the meta-GGA of Lebeda, Aschebrock and Kümmel), HSE06 and r²SCAN with spin–orbit coupling, all from that structure and any moments, with no further search. Spin–orbit coupling is left out unless it's named. The interpolated bands were cut into sheets at a row of energies, for a thermal mean at 295 K, and Chambers's formula was summed over the electrons' semiclassical orbits on them, without magnetic breakdown. Except in any section on phonons, the scattering isn't calculated. Every state is assumed to have either the same mean free path λ or the same relaxation time, whose size then cancels from the weak-field Hall coefficient.", "definitions": "The Hall tensor R is that of E = (R B) × J, and is negative for electrons. Its mean is a third of its trace. The Hall density is 1/|eR|, from that mean, and counts the carriers only for a single round pocket. ρλ is the resistivity times an equal path, and its mean is that of the mean conductivity. The Hall mobility is the size of the mean R over the mean resistivity, so in an anisotropic metal it mixes directions. It's left out where the anisotropy is extreme, or puts it above the mobility for every choice of axes. The ballistic conductance is per area of the named plane. x lies along a, y in the plane of a and b, and z at right angles to both.", "tests": "Our tests, as shares of a Hall tensor's largest component (or of 0.5e-10 m³/C, if that is more), for assumed scattering: in the main method, finer meshes and sheets moved about 4,000 metals' tensors at 0 K by a median 0.3%, about one in 100 by over 10%, and the worst by 56%. Our own sum over the triangles stands in for the orbits where the usual sheets failed, where ρλ differs over tenfold between directions, or where the tensors at 0 and 295 K lie very far apart. In PBEsol, VASP with BoltzTraP2 repeated 131 cells of up to 8 atoms within a median 2.5% for equal paths and 5% for equal times, though a tenth were over about 20% off, and the worst 73%. The finer settings moved the mean transverse magnetoresistance at 100 T nm by a median 0.3% of itself and up to 20%, where it's over 0.001%. HSE06's k-mesh is twice as coarse as the others', and neither it nor the phonons' meshes were tested.", "lab_check": "Our Hall coefficients missed their lab check, which was fixed beforehand for equal paths. In 15 nonmagnetic compounds at room temperature, two of them silicides and none an aluminide, the main method's differed from the measured ones by a median 59%, with one sign wrong, and 5 of 14 elements' signs were wrong too. For equal times the compounds' differed by 57%, with no sign wrong. With the phonons' own scattering they differed by 39%, with no sign wrong, in the 14 that gave a value. Most of the measurements are of films or were read off figures, and three doubtful ones were left out. Other studies of three of our worst misses, which we looked for only afterwards, differ from those used by up to tenfold and lie nearer to ours, so these figures may overstate our errors up to twofold.", "doubts": ["Some of these results are doubtful; see the notes after them."], "with_the_phonons'_scattering": "Its phonons weren't calculated, so its stability is unchecked too.", "Hall_coefficient_at_295_K_for_assumed_scattering_1e-10_m3_C": {"r²SCAN": {"equal_mean_free_paths": {"field along a": 1.02, "field along c": -0.339, "mean": 0.567}, "equal_relaxation_times": {"field along a": 3.4, "field along c": -1.08, "mean": 1.91}}, "PBEsol": {"equal_mean_free_paths": {"field along a": 0.436, "field along c": 0.057, "mean": 0.309}, "equal_relaxation_times": {"field along a": 3.31, "field along c": -0.903, "mean": 1.91}}, "LAK": {"equal_mean_free_paths": {"field along a": 1.3, "field along c": -0.482, "mean": 0.707}, "equal_relaxation_times": {"field along a": 3.3, "field along c": -1.04, "mean": 1.86}}, "HSE06": {"equal_mean_free_paths": {"field along a": 2.61, "field along c": -1.14, "mean": 1.36}, "equal_relaxation_times": {"field along a": 3.81, "field along c": -1.09, "mean": 2.18}}, "r²SCAN with spin–orbit coupling": {"equal_mean_free_paths": {"field along a": 1.19, "field along c": -0.844, "mean": 0.514}, "equal_relaxation_times": {"field along a": 2.28, "field along c": -0.974, "mean": 1.2}}}, "its_mean_for_equal_paths": {"sign": "All 5 methods with a value have it positive, though they share that assumption.", "range_across_methods_1e-10_m3_C": 1.05, "as_percent_of_their_mean_size": 150.0}, "from_that_mean": {"r²SCAN": {"sign": "as of holes", "Hall_density_1e22_per_cm3": 11.0, "Hall_density_per_atom": 2.14, "Hall_mobility_for_each_nm_of_path_cm2_V_s": 0.412}, "PBEsol": {"sign": "as of holes", "Hall_density_1e22_per_cm3": 20.2, "Hall_density_per_atom": 3.93, "Hall_mobility_for_each_nm_of_path_cm2_V_s": 0.233}, "LAK": {"sign": "as of holes", "Hall_density_1e22_per_cm3": 8.83, "Hall_density_per_atom": 1.72, "Hall_mobility_for_each_nm_of_path_cm2_V_s": 0.499}, "HSE06": {"sign": "as of holes", "Hall_density_1e22_per_cm3": 4.59, "Hall_density_per_atom": 0.894, "Hall_mobility_for_each_nm_of_path_cm2_V_s": 0.923}, "r²SCAN with spin–orbit coupling": {"sign": "as of holes", "Hall_density_1e22_per_cm3": 12.1, "Hall_density_per_atom": 2.37, "Hall_mobility_for_each_nm_of_path_cm2_V_s": 0.344}}, "by_band_in_r²SCAN_for_equal_paths": {"about": "The bands near the Fermi level, upwards in energy, but for those with next to no part. Two that a screw axis sticks together on a face of the zone count as one.", "bands": [{"percent_of_the_conductivity": 31.1, "part_of_the_mean_Hall_coefficient_1e-10_m3_C": 2.05}, {"percent_of_the_conductivity": 43.5, "part_of_the_mean_Hall_coefficient_1e-10_m3_C": -0.933}, {"percent_of_the_conductivity": 25.3, "part_of_the_mean_Hall_coefficient_1e-10_m3_C": -0.548}]}, "magnetoresistance": {"about": "The rise of the resistivity in a field, in % and to no finer than 0.001, for equal paths. It depends only on the field times the path. A mean is over fields and currents along x, y and z. These values have no lab check.", "transverse_mean": {"r²SCAN": {"100 T nm": 2.1, "1000 T nm": 55.0}, "PBEsol": {"100 T nm": 2.5, "1000 T nm": 61.0}, "LAK": {"100 T nm": 2.0, "1000 T nm": 54.0}, "HSE06": {"100 T nm": 1.9, "1000 T nm": 51.0}, "r²SCAN with spin–orbit coupling": {"100 T nm": 1.9, "1000 T nm": 54.0}}, "longitudinal_mean": {"r²SCAN": {"100 T nm": 0.61, "1000 T nm": 12.0}, "PBEsol": {"100 T nm": 0.8, "1000 T nm": 15.0}, "LAK": {"100 T nm": 0.65, "1000 T nm": 13.0}, "HSE06": {"100 T nm": 0.63, "1000 T nm": 13.0}, "r²SCAN with spin–orbit coupling": {"100 T nm": 0.57, "1000 T nm": 12.0}}, "in_r²SCAN_at_100_T_nm": {"field along x": {"current along x": 0.19, "current along y": 0.31, "current along z": 4.6}, "field along y": {"current along x": 0.31, "current along y": 0.19, "current along z": 4.6}, "field along z": {"current along x": 1.4, "current along y": 1.4, "current along z": 1.5}}}, "Fermi_surface": {"r²SCAN": {"rho_lambda_1e-16_ohm_m2": {"along a": 10.1, "along c": 53.2, "mean": 13.8}, "mean_speed_1e5_m_s": 5.7, "ballistic_conductance_1e15_S_m2": {"(001)": 0.242, "(100)": 0.662, "(110)": 0.658, "(101)": 0.615, "(111)": 0.631}}, "PBEsol": {"rho_lambda_1e-16_ohm_m2": {"along a": 9.84, "along c": 44.7, "mean": 13.3}, "mean_speed_1e5_m_s": 5.14, "ballistic_conductance_1e15_S_m2": {"(001)": 0.263, "(100)": 0.683, "(110)": 0.674, "(101)": 0.635, "(111)": 0.647}}, "LAK": {"rho_lambda_1e-16_ohm_m2": {"along a": 10.4, "along c": 53.1, "mean": 14.2}, "mean_speed_1e5_m_s": 5.9, "ballistic_conductance_1e15_S_m2": {"(001)": 0.241, "(100)": 0.643, "(110)": 0.64, "(101)": 0.598, "(111)": 0.614}}, "HSE06": {"rho_lambda_1e-16_ohm_m2": {"along a": 10.8, "along c": 52.6, "mean": 14.7}, "mean_speed_1e5_m_s": 6.9, "ballistic_conductance_1e15_S_m2": {"(001)": 0.234, "(100)": 0.616, "(110)": 0.614, "(101)": 0.573, "(111)": 0.589}}, "r²SCAN with spin–orbit coupling": {"rho_lambda_1e-16_ohm_m2": {"along a": 10.8, "along c": 63.9, "mean": 14.9}, "mean_speed_1e5_m_s": 5.26, "ballistic_conductance_1e15_S_m2": {"(001)": 0.205, "(100)": 0.603, "(110)": 0.615, "(101)": 0.56, "(111)": 0.59}}}, "at_0_K": {"Hall_coefficient_1e-10_m3_C": {"r²SCAN": {"equal_mean_free_paths": {"field along a": 1.21, "field along c": -0.195, "mean": 0.738}, "equal_relaxation_times": {"field along a": 3.64, "field along c": -1.06, "mean": 2.08}}}, "largest_change_of_a_component_with_finer_meshes_and_sheets_in_r²SCAN": {"equal_mean_free_paths": {"1e-10_m3_C": 0.006, "percent_of_the_largest_component": 0.5}, "equal_relaxation_times": {"1e-10_m3_C": 0.014, "percent_of_the_largest_component": 0.4}}}, "copper_calculated_likewise": {"Hall_coefficient_at_295_K_1e-10_m3_C": {"with_the_phonons'_scattering": {"r²SCAN": -0.399, "PBEsol": -0.389, "RPBE": -0.477}, "equal_mean_free_paths": {"r²SCAN": -0.357, "PBEsol": -0.358, "LAK": -0.35, "HSE06": -0.375}, "equal_relaxation_times": {"r²SCAN": -0.452, "PBEsol": -0.453, "LAK": -0.444, "HSE06": -0.472}}, "transverse_magnetoresistance_at_100_T_nm_percent": {"r²SCAN": 0.027, "PBEsol": 0.027, "LAK": 0.027, "HSE06": 0.028}}, "structure_in_r²SCAN": {"conventional_cell": {"lengths_A": [4.421, 4.421, 9.9674], "angles_deg": [90.0, 90.0, 90.0]}, "primitive_vectors_A": [[4.421, 0.0, 0.0], [0.0, 4.421, 0.0], [0.0, 0.0, 9.9674]], "fractional_sites": [["La", 0.5, 0.0, 0.2544], ["La", 0.0, 0.5, 0.7456], ["Pt", 0.0, 0.0, 0.0], ["Pt", 0.5, 0.5, 0.0], ["Pt", 0.5, 0.0, 0.6216], ["Pt", 0.0, 0.5, 0.3784], ["Ge", 0.0, 0.0, 0.5], ["Ge", 0.5, 0.5, 0.5], ["Ge", 0.5, 0.0, 0.8721], ["Ge", 0.0, 0.5, 0.1279]]}, "notes_on_the_results": {"doubts": ["In HSE06 the program warned of a possible lower state, with a gap or unpaired spins, though true metals can get that warning too. None was searched for.", "In r²SCAN its bands' parts of the mean Hall coefficient for equal paths nearly cancel, so unequal scattering could change even its sign.", "In r²SCAN its ρλ differs 5.3-fold between directions, so a polycrystal's Hall coefficient can lie far from this mean."]}, "run_times": ["r²SCAN relaxation of the crystal, with a search for lower electronic states, in our DFT code (10 atoms): 269 s on 32 vCPUs (Intel Xeon).", "r²SCAN Fermi sheets at 295 K, with their orbits in a magnetic field, in our DFT code (10 atoms): 182 s on 16 vCPUs (AMD EPYC).", "r²SCAN Fermi sheets at 0 K, with their orbits in a magnetic field, in our DFT code, 2 runs (10 atoms): 41 to 123 s each on 16 vCPUs (AMD EPYC 9755, Intel Xeon).", "PBEsol Fermi sheets at 295 K, with their orbits in a magnetic field, in our DFT code (10 atoms): 204 s on 16 vCPUs (Intel Xeon).", "LAK Fermi sheets at 295 K, with their orbits in a magnetic field, in our DFT code (10 atoms): 337 s on 16 vCPUs (Intel Xeon).", "HSE06 Fermi sheets at 295 K, with their orbits in a magnetic field, in our DFT code (10 atoms): 353 s on 16 vCPUs (AMD EPYC 9755).", "r²SCAN with spin–orbit coupling Fermi sheets at 295 K, with their orbits in a magnetic field, in our DFT code (10 atoms): 142 s on 16 vCPUs (AMD EPYC)."]}